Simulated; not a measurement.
{"material": "amorphous Ta₀.₇Hf₀.₃O₂.₃₅ on GaN", "family": "amorphous insulators on GaN and silicon carbide", "design": {"channel": "GaN", "host": "Ta", "guest": "Hf", "share": 0.3, "nitrogen": 0}, "what": "one periodic stack of amorphous Ta₀.₇Hf₀.₃O₂.₃₅ and GaN(0001), with two interfaces", "formula": "Ga120Hf9Ta22H18N120O82", "method": "Quenched from the melt with the learned potential PET-MAD, and partly relaxed in r²SCAN with the channel's inner planes held. The barriers use this stack's line-up, HSE06 edges for the channel, and dielectric-dependent PBE0 edges for the vibrating glass. The channel is two mirrored halves, whose backs are capped with hydrogen and face each other across a gap.", "check_against_measurements": {"summary": "Barriers for holes were compared with 18 photoemission values from three groups, mostly of simple oxides on GaN. A change of insulator within one group's values was 0.63 eV off, against 1.03 eV for predicting no change, but among the metal oxides alone it was hardly better than predicting no change. Barriers for electrons failed the same check (1.6 eV off, no better than no change), and oxynitrides, the interface's own dipole and the other properties are unchecked.", "properties": {"barrier for holes": {"bar": "missed, with an error in a change of 0.63 eV, where 0.5 was allowed and predicting no change gives 1.03", "least_change_taken_as_resolved": "0.65 eV"}}, "failed": {"barrier for electrons": "an error in a change of 1.63 eV, against a bar of 0.50 and 1.60 for predicting no change"}}, "known_limit": "Against 12 measured cases on GaN and SiC, ten of this method's conduction edges were within about 0.8 eV, as often high as low. MgO's was about 3 eV too low, and that of an oxide of Al and Ti 1.5 eV too high. So a change in the barrier for electrons between insulators was no better than predicting none.", "caveats": ["By our own rule, a cell is partly crystallised if its cations' strongest Bragg peak is over half a perfect crystal's. Glassy ones have 0.15 to 0.4 of it, and some lie between.", "The hybrid's gaps of these glasses can miss those of real films by about 2 eV either way. Silica's is 9.9 eV against a measured 8.9 (Afanas'ev and Stesmans, 2000), and MgO's barriers on GaN are 2.3 eV for holes and 0.1 for electrons, against a measured 1.2 and 2.8 (Supardan and colleagues, 2019)."], "against_photoemission": "This very pair wasn't compared. In the check's Ta₂O₅ on GaN, the insulator's conduction edge over the channel's valence edge is 0.78 eV above one group's measured value, and the barrier for holes is 0.44 eV above one group's measured value. This design may miss by another amount.", "quench_ps": 13.8, "partly_crystallised": false, "strongest_bragg_peak_of_the_cations": 0.384, "barriers_ev": {"electrons": 1.799, "holes": 0.793}, "r2scan_gap_at_one_k_point_ev": 2.352, "largest_force_left_ev_angstrom": 0.055, "structure_from_learned_potential": {"lattice_angstrom": [[9.567, 5.524, 0.0], [-9.567, 5.524, 0.0], [0.0, 0.0, 45.673]], "sites_fractional": [["Ga", 0.9974, 0.4937, 0.6136], ["Ga", 0.1681, 0.8266, 0.6158], ["Ga", 0.0009, 0.9972, 0.6099], ["Ga", 0.1628, 0.3278, 0.6163], ["Ga", 0.3318, 0.6643, 0.6131], ["Ga", 0.3336, 0.1676, 0.6158], ["Ga", 0.4995, 0.4956, 0.616], ["Ga", 0.6662, 0.833, 0.6109], ["Ga", 0.5018, 0.0006, 0.6138], ["Ga", 0.6688, 0.3314, 0.6156], ["Ga", 0.8351, 0.6629, 0.6126], ["Ga", 0.8344, 0.1659, 0.6161], ["N", 0.1643, 0.6602, 0.5997], ["N", 0.3319, 0.9994, 0.6019], ["N", 0.1706, 0.1687, 0.5995], ["N", 0.3326, 0.4948, 0.6017], ["N", 0.4971, 0.8324, 0.5993], ["N", 0.5016, 0.3322, 0.6017], ["N", 0.6655, 0.6621, 0.6005], ["N", 0.8329, 0.0003, 0.5998], ["N", 0.6694, 0.1668, 0.6002], ["N", 0.832, 0.4946, 0.5993], ["N", 0.0033, 0.8285, 0.5998], ["N", 0.0002, 0.3287, 0.6004], ["Ga", 0.1659, 0.6657, 0.5574], ["Ga", 0.3328, 0.0001, 0.5583], ["Ga", 0.1686, 0.1686, 0.5573], ["Ga", 0.3329, 0.4985, 0.5582], ["Ga", 0.4989, 0.8335, 0.5569], ["Ga", 0.5005, 0.3332, 0.5582], ["Ga", 0.6662, 0.665, 0.5574], ["Ga", 0.8332, 0.0013, 0.557], ["Ga", 0.6678, 0.1674, 0.5578], ["Ga", 0.833, 0.4984, 0.5572], ["Ga", 0.001, 0.8319, 0.5571], ["Ga", 0.0002, 0.3324, 0.5578], ["N", 0.0, 0.5, 0.5434], ["N", 0.1667, 0.8333, 0.5434], ["N", 0.0, 0.0, 0.5434], ["N", 0.1667, 0.3333, 0.5434], ["N", 0.3333, 0.6667, 0.5434], ["N", 0.3333, 0.1667, 0.5434], ["N", 0.5, 0.5, 0.5434], ["N", 0.6667, 0.8333, 0.5434], ["N", 0.5, 0.0, 0.5434], ["N", 0.6667, 0.3333, 0.5434], ["N", 0.8333, 0.6667, 0.5434], ["N", 0.8333, 0.1667, 0.5434], ["Ga", 0.0, 0.5, 0.5006], ["Ga", 0.1667, 0.8333, 0.5006], ["Ga", 0.0, 0.0, 0.5006], ["Ga", 0.1667, 0.3333, 0.5006], ["Ga", 0.3333, 0.6667, 0.5006], ["Ga", 0.3333, 0.1667, 0.5006], ["Ga", 0.5, 0.5, 0.5006], ["Ga", 0.6667, 0.8333, 0.5006], ["Ga", 0.5, 0.0, 0.5006], ["Ga", 0.6667, 0.3333, 0.5006], ["Ga", 0.8333, 0.6667, 0.5006], ["Ga", 0.8333, 0.1667, 0.5006], ["N", 0.1667, 0.6667, 0.4866], ["N", 0.3333, 1.0, 0.4866], ["N", 0.1667, 0.1667, 0.4866], ["N", 0.3333, 0.5, 0.4866], ["N", 0.5, 0.8333, 0.4866], ["N", 0.5, 0.3333, 0.4866], ["N", 0.6667, 0.6667, 0.4866], ["N", 0.8333, 1.0, 0.4866], ["N", 0.6667, 0.1667, 0.4866], ["N", 0.8333, 0.5, 0.4866], ["N", 0.0, 0.8333, 0.4866], ["N", 1.0, 0.3333, 0.4866], ["Ga", 0.1667, 0.6667, 0.4437], ["Ga", 0.3333, 1.0, 0.4437], ["Ga", 0.1667, 0.1667, 0.4437], ["Ga", 0.3333, 0.5, 0.4437], ["Ga", 0.5, 0.8333, 0.4437], ["Ga", 0.5, 0.3333, 0.4437], ["Ga", 0.6667, 0.6667, 0.4437], ["Ga", 0.8333, 1.0, 0.4437], ["Ga", 0.6667, 0.1667, 0.4437], ["Ga", 0.8333, 0.5, 0.4437], ["Ga", 0.0, 0.8333, 0.4437], ["Ga", 1.0, 0.3333, 0.4437], ["N", 0.0, 0.5, 0.4297], ["N", 0.1667, 0.8333, 0.4297], ["N", 0.0, 0.0, 0.4297], ["N", 0.1667, 0.3333, 0.4297], ["N", 0.3333, 0.6667, 0.4297], ["N", 0.3333, 0.1667, 0.4297], ["N", 0.5, 0.5, 0.4297], ["N", 0.6667, 0.8333, 0.4297], ["N", 0.5, 0.0, 0.4297], ["N", 0.6667, 0.3333, 0.4297], ["N", 0.8333, 0.6667, 0.4297], ["N", 0.8333, 0.1667, 0.4297], ["Ga", 0.0, 0.5, 0.3869], ["Ga", 0.1667, 0.8333, 0.3869], ["Ga", 0.0, 0.0, 0.3869], ["Ga", 0.1667, 0.3333, 0.3869], ["Ga", 0.3333, 0.6667, 0.3869], ["Ga", 0.3333, 0.1667, 0.3869], ["Ga", 0.5, 0.5, 0.3869], ["Ga", 0.6667, 0.8333, 0.3869], ["Ga", 0.5, 0.0, 0.3869], ["Ga", 0.6667, 0.3333, 0.3869], ["Ga", 0.8333, 0.6667, 0.3869], ["Ga", 0.8333, 0.1667, 0.3869], ["N", 0.1667, 0.6667, 0.3728], ["N", 0.3333, 1.0, 0.3728], ["N", 0.1667, 0.1667, 0.3728], ["N", 0.3333, 0.5, 0.3728], ["N", 0.5, 0.8333, 0.3728], ["N", 0.5, 0.3333, 0.3728], ["N", 0.6667, 0.6667, 0.3728], ["N", 0.8333, 1.0, 0.3728], ["N", 0.6667, 0.1667, 0.3728], ["N", 0.8333, 0.5, 0.3728], ["N", 0.0, 0.8333, 0.3728], ["N", 1.0, 0.3333, 0.3728], ["H", 0.3333, 1.0, 0.3505], ["H", 0.1667, 0.1667, 0.3505], ["H", 0.3333, 0.5, 0.3505], ["H", 0.5, 0.8333, 0.3505], ["H", 0.6667, 0.6667, 0.3505], ["H", 0.6667, 0.1667, 0.3505], ["H", 0.8333, 0.5, 0.3505], ["H", 0.0, 0.8333, 0.3505], ["H", 1.0, 0.3333, 0.3505], ["Ga", 0.002, 0.5141, 0.0027], ["Ga", 0.1634, 0.8336, 0.9988], ["Ga", 0.9989, 0.0014, 0.9995], ["Ga", 0.1621, 0.3391, 0.0005], ["Ga", 0.3318, 0.6774, 0.9999], ["Ga", 0.3327, 0.1717, 0.0001], ["Ga", 0.5009, 0.5049, 0.0069], ["Ga", 0.6676, 0.8406, 0.9988], ["Ga", 0.5004, 0.0058, 0.9986], ["Ga", 0.6778, 0.3438, 0.9988], ["Ga", 0.8314, 0.667, 0.0002], ["Ga", 0.8315, 0.1712, 0.9993], ["N", 0.1713, 0.6757, 0.0165], ["N", 0.3344, 0.0056, 0.0136], ["N", 0.164, 0.1719, 0.0135], ["N", 0.3334, 0.5072, 0.0131], ["N", 0.5027, 0.8397, 0.0135], ["N", 0.5039, 0.3378, 0.0128], ["N", 0.666, 0.6738, 0.0143], ["N", 0.8352, 0.0052, 0.0135], ["N", 0.6652, 0.1718, 0.0133], ["N", 0.8316, 0.5061, 0.0166], ["N", 0.9981, 0.8353, 0.0136], ["N", 0.9949, 0.3394, 0.014], ["Ga", 0.1674, 0.6684, 0.0578], ["Ga", 0.3337, 0.9999, 0.0563], ["Ga", 0.1658, 0.1667, 0.0566], ["Ga", 0.3318, 0.5013, 0.0573], ["Ga", 0.5007, 0.8345, 0.0563], ["Ga", 0.5011, 0.3321, 0.057], ["Ga", 0.6688, 0.6696, 0.0575], ["Ga", 0.8339, 0.0008, 0.0564], ["Ga", 0.6663, 0.1671, 0.0562], ["Ga", 0.8328, 0.5006, 0.0579], ["Ga", 0.0005, 0.8334, 0.0564], ["Ga", 0.9982, 0.3337, 0.0568], ["N", 0.0, 0.5, 0.0709], ["N", 0.1667, 0.8333, 0.0709], ["N", 0.0, 0.0, 0.0709], ["N", 0.1667, 0.3333, 0.0709], ["N", 0.3333, 0.6667, 0.0709], ["N", 0.3333, 0.1667, 0.0709], ["N", 0.5, 0.5, 0.0709], ["N", 0.6667, 0.8333, 0.0709], ["N", 0.5, 0.0, 0.0709], ["N", 0.6667, 0.3333, 0.0709], ["N", 0.8333, 0.6667, 0.0709], ["N", 0.8333, 0.1667, 0.0709], ["Ga", 0.0, 0.5, 0.1137], ["Ga", 0.1667, 0.8333, 0.1137], ["Ga", 0.0, 0.0, 0.1137], ["Ga", 0.1667, 0.3333, 0.1137], ["Ga", 0.3333, 0.6667, 0.1137], ["Ga", 0.3333, 0.1667, 0.1137], ["Ga", 0.5, 0.5, 0.1137], ["Ga", 0.6667, 0.8333, 0.1137], ["Ga", 0.5, 0.0, 0.1137], ["Ga", 0.6667, 0.3333, 0.1137], ["Ga", 0.8333, 0.6667, 0.1137], ["Ga", 0.8333, 0.1667, 0.1137], ["N", 0.1667, 0.6667, 0.1277], ["N", 0.3333, 1.0, 0.1277], ["N", 0.1667, 0.1667, 0.1277], ["N", 0.3333, 0.5, 0.1277], ["N", 0.5, 0.8333, 0.1277], ["N", 0.5, 0.3333, 0.1277], ["N", 0.6667, 0.6667, 0.1277], ["N", 0.8333, 1.0, 0.1277], ["N", 0.6667, 0.1667, 0.1277], ["N", 0.8333, 0.5, 0.1277], ["N", 0.0, 0.8333, 0.1277], ["N", 1.0, 0.3333, 0.1277], ["Ga", 0.1667, 0.6667, 0.1706], ["Ga", 0.3333, 1.0, 0.1706], ["Ga", 0.1667, 0.1667, 0.1706], ["Ga", 0.3333, 0.5, 0.1706], ["Ga", 0.5, 0.8333, 0.1706], ["Ga", 0.5, 0.3333, 0.1706], ["Ga", 0.6667, 0.6667, 0.1706], ["Ga", 0.8333, 1.0, 0.1706], ["Ga", 0.6667, 0.1667, 0.1706], ["Ga", 0.8333, 0.5, 0.1706], ["Ga", 0.0, 0.8333, 0.1706], ["Ga", 1.0, 0.3333, 0.1706], ["N", 0.0, 0.5, 0.1846], ["N", 0.1667, 0.8333, 0.1846], ["N", 0.0, 0.0, 0.1846], ["N", 0.1667, 0.3333, 0.1846], ["N", 0.3333, 0.6667, 0.1846], ["N", 0.3333, 0.1667, 0.1846], ["N", 0.5, 0.5, 0.1846], ["N", 0.6667, 0.8333, 0.1846], ["N", 0.5, 0.0, 0.1846], ["N", 0.6667, 0.3333, 0.1846], ["N", 0.8333, 0.6667, 0.1846], ["N", 0.8333, 0.1667, 0.1846], ["Ga", 0.0, 0.5, 0.2275], ["Ga", 0.1667, 0.8333, 0.2275], ["Ga", 0.0, 0.0, 0.2275], ["Ga", 0.1667, 0.3333, 0.2275], ["Ga", 0.3333, 0.6667, 0.2275], ["Ga", 0.3333, 0.1667, 0.2275], ["Ga", 0.5, 0.5, 0.2275], ["Ga", 0.6667, 0.8333, 0.2275], ["Ga", 0.5, 0.0, 0.2275], ["Ga", 0.6667, 0.3333, 0.2275], ["Ga", 0.8333, 0.6667, 0.2275], ["Ga", 0.8333, 0.1667, 0.2275], ["N", 0.1667, 0.6667, 0.2415], ["N", 0.3333, 1.0, 0.2415], ["N", 0.1667, 0.1667, 0.2415], ["N", 0.3333, 0.5, 0.2415], ["N", 0.5, 0.8333, 0.2415], ["N", 0.5, 0.3333, 0.2415], ["N", 0.6667, 0.6667, 0.2415], ["N", 0.8333, 1.0, 0.2415], ["N", 0.6667, 0.1667, 0.2415], ["N", 0.8333, 0.5, 0.2415], ["N", 0.0, 0.8333, 0.2415], ["N", 1.0, 0.3333, 0.2415], ["H", 0.3333, 1.0, 0.2638], ["H", 0.1667, 0.1667, 0.2638], ["H", 0.3333, 0.5, 0.2638], ["H", 0.5, 0.8333, 0.2638], ["H", 0.6667, 0.6667, 0.2638], ["H", 0.6667, 0.1667, 0.2638], ["H", 0.8333, 0.5, 0.2638], ["H", 0.0, 0.8333, 0.2638], ["H", 1.0, 0.3333, 0.2638], ["O", 0.2567, 0.8276, 0.7156], ["O", 0.7243, 0.5915, 0.79], ["O", 0.5353, 0.0293, 0.6532], ["O", 0.3489, 0.6624, 0.6536], ["O", 0.3153, 0.1972, 0.9603], ["O", 0.1713, 0.5912, 0.7629], ["O", 0.6708, 0.3333, 0.6566], ["Ta", 0.3228, 0.8508, 0.9341], ["O", 0.8336, 0.1814, 0.657], ["Ta", 0.0079, 0.3232, 0.687], ["O", 0.9072, 0.5203, 0.8128], ["O", 0.7965, 0.9843, 0.9088], ["Ta", 0.6754, 0.0169, 0.9327], ["O", 0.6587, 0.009, 0.7059], ["O", 0.6823, 0.8543, 0.9581], ["O", 0.8382, 0.3299, 0.6982], ["O", 0.454, 0.4353, 0.8131], ["Ta", 0.6942, 0.2981, 0.8809], ["O", 0.15, 0.2312, 0.9189], ["Ta", 0.605, 0.8476, 0.7316], ["O", 0.0265, 0.0051, 0.6487], ["O", 0.4751, 0.8704, 0.7551], ["O", 0.593, 0.6887, 0.7581], ["Hf", 0.7689, 0.8682, 0.8659], ["O", 0.6973, 0.7298, 0.8995], ["Ta", 0.8511, 0.6612, 0.8273], ["O", 0.5084, 0.9998, 0.9574], ["O", 0.2912, 0.0048, 0.9128], ["O", 0.3317, 0.1985, 0.6569], ["O", 0.6701, 0.1499, 0.9052], ["Hf", 0.7029, 0.5758, 0.7441], ["O", 0.191, 0.9633, 0.8474], ["O", 0.8981, 0.7367, 0.7361], ["O", 0.7728, 0.4426, 0.7511], ["O", 0.2625, 0.629, 0.8606], ["O", 0.9952, 0.8203, 0.8055], ["O", 0.9499, 0.7305, 0.9181], ["O", 0.977, 0.4675, 0.654], ["O", 0.0023, 0.9796, 0.9579], ["O", 0.9385, 0.0648, 0.8554], ["Ta", 0.8811, 0.5438, 0.9383], ["Hf", 0.5579, 0.6379, 0.8], ["O", 0.9025, 0.2877, 0.7781], ["O", 0.2014, 0.9055, 0.9603], ["O", 0.903, 0.7903, 0.861], ["O", 0.5158, 0.2533, 0.8669], ["O", 0.748, 0.4478, 0.9047], ["Hf", 0.0502, 0.492, 0.8488], ["O", 0.1159, 0.4377, 0.8137], ["O", 0.459, 0.5342, 0.8712], ["O", 0.3048, 0.8596, 0.8115], ["O", 0.0209, 0.6513, 0.6991], ["O", 0.9942, 0.1291, 0.6976], ["Ta", 0.1476, 0.1162, 0.6773], ["Ta", 0.1129, 0.3978, 0.7733], ["O", 0.0188, 0.6563, 0.8552], ["Ta", 0.4801, 0.3981, 0.8513], ["Ta", 0.1002, 0.1775, 0.8766], ["O", 0.0116, 0.6142, 0.9693], ["Ta", 0.6604, 0.1476, 0.6809], ["O", 0.6468, 0.8182, 0.6508], ["O", 0.4257, 0.7371, 0.703], ["O", 0.408, 0.6918, 0.8002], ["O", 0.2025, 0.7943, 0.6539], ["O", 0.7751, 0.9612, 0.7512], ["O", 0.2891, 0.1237, 0.789], ["Hf", 0.969, 0.101, 0.7423], ["O", 0.5348, 0.1855, 0.7025], ["O", 0.6832, 0.5064, 0.848], ["O", 0.1474, 0.3848, 0.9629], ["O", 0.6295, 0.254, 0.8024], ["O", 0.5669, 0.8223, 0.8602], ["O", 0.0835, 0.3472, 0.8795], ["O", 0.5014, 0.3914, 0.7383], ["O", 0.9951, 0.4614, 0.9227], ["O", 0.3013, 0.4346, 0.7655], ["Hf", 0.3045, 0.2604, 0.7568], ["O", 0.803, 0.1423, 0.9593], ["O", 0.0984, 0.2079, 0.7748], ["O", 0.7455, 0.3917, 0.9612], ["O", 0.8489, 0.6365, 0.6517], ["O", 0.7862, 0.6535, 0.9605], ["Ta", 0.3159, 0.7634, 0.7781], ["O", 0.0661, 0.0007, 0.8985], ["Ta", 0.7913, 0.3696, 0.7863], ["Ta", 0.1831, 0.0569, 0.9366], ["O", 0.0899, 0.0121, 0.7442], ["O", 0.6447, 0.7248, 0.7059], ["O", 0.8489, 0.3418, 0.8581], ["O", 0.4947, 0.5026, 0.6597], ["O", 0.6963, 0.4983, 0.7004], ["Ta", 0.1355, 0.4085, 0.9232], ["O", 0.1834, 0.8469, 0.766], ["O", 0.2709, 0.254, 0.8579], ["O", 0.1965, 0.7458, 0.9052], ["O", 0.3095, 0.5557, 0.916], ["O", 0.2835, 0.2386, 0.711], ["Ta", 0.1925, 0.9461, 0.8067], ["O", 0.1536, 0.5067, 0.6943], ["O", 0.1308, 0.2974, 0.657], ["O", 0.7176, 0.7559, 0.8266], ["O", 0.479, 0.8467, 0.9126], ["Hf", 0.4914, 0.3309, 0.6935], ["Ta", 0.2288, 0.7036, 0.6857], ["Ta", 0.5183, 0.6789, 0.6735], ["O", 0.1312, 0.9554, 0.6941], ["Ta", 0.4202, 0.6832, 0.882], ["O", 0.3046, 0.7218, 0.9624], ["Ta", 0.0895, 0.8443, 0.7292], ["Hf", 0.8194, 0.8131, 0.9326], ["O", 0.0342, 0.3121, 0.7307], ["Ta", 0.8562, 0.5166, 0.6788], ["Hf", 0.0921, 0.829, 0.8817]]}, "structure_after_r2scan": {"lattice_angstrom": [[9.567, 5.524, 0.0], [-9.567, 5.524, 0.0], [0.0, 0.0, 45.673]], "sites_fractional": [["Ga", 0.9983, 0.4953, 0.614], ["Ga", 0.1703, 0.8287, 0.6168], ["Ga", 0.0031, 0.9984, 0.6111], ["Ga", 0.1642, 0.3296, 0.6161], ["Ga", 0.3327, 0.6655, 0.6131], ["Ga", 0.3343, 0.1696, 0.616], ["Ga", 0.5003, 0.4977, 0.6158], ["Ga", 0.6678, 0.8344, 0.6108], ["Ga", 0.5033, 0.0022, 0.6137], ["Ga", 0.6712, 0.3331, 0.6148], ["Ga", 0.8369, 0.6642, 0.6126], ["Ga", 0.836, 0.1681, 0.6159], ["N", 0.1656, 0.6626, 0.6002], ["N", 0.333, 0.0012, 0.6021], ["N", 0.1715, 0.1701, 0.5997], ["N", 0.3336, 0.4964, 0.6014], ["N", 0.4986, 0.8337, 0.5993], ["N", 0.5026, 0.3337, 0.6017], ["N", 0.6671, 0.6635, 0.6005], ["N", 0.8356, 0.0019, 0.6001], ["N", 0.671, 0.1678, 0.5998], ["N", 0.8342, 0.4966, 0.599], ["N", 0.0053, 0.8302, 0.6001], ["N", 0.0016, 0.331, 0.6003], ["Ga", 0.1659, 0.6662, 0.5577], ["Ga", 0.3326, 0.0002, 0.5585], ["Ga", 0.1685, 0.1686, 0.5575], ["Ga", 0.3329, 0.4987, 0.5582], ["Ga", 0.4991, 0.8337, 0.557], ["Ga", 0.5005, 0.3333, 0.5583], ["Ga", 0.6664, 0.6651, 0.5574], ["Ga", 0.8339, 0.0017, 0.5572], ["Ga", 0.668, 0.1674, 0.5576], ["Ga", 0.8334, 0.4988, 0.5571], ["Ga", 0.0014, 0.8324, 0.5575], ["Ga", 0.0003, 0.3329, 0.5579], ["N", 0.0, 0.5, 0.5434], ["N", 0.1667, 0.8333, 0.5434], ["N", 0.0, 0.0, 0.5434], ["N", 0.1667, 0.3333, 0.5434], ["N", 0.3333, 0.6667, 0.5434], ["N", 0.3333, 0.1667, 0.5434], ["N", 0.5, 0.5, 0.5434], ["N", 0.6667, 0.8333, 0.5434], ["N", 0.5, 0.0, 0.5434], ["N", 0.6667, 0.3333, 0.5434], ["N", 0.8333, 0.6667, 0.5434], ["N", 0.8333, 0.1667, 0.5434], ["Ga", 0.0, 0.5, 0.5006], ["Ga", 0.1667, 0.8333, 0.5006], ["Ga", 0.0, 0.0, 0.5006], ["Ga", 0.1667, 0.3333, 0.5006], ["Ga", 0.3333, 0.6667, 0.5006], ["Ga", 0.3333, 0.1667, 0.5006], ["Ga", 0.5, 0.5, 0.5006], ["Ga", 0.6667, 0.8333, 0.5006], ["Ga", 0.5, 0.0, 0.5006], ["Ga", 0.6667, 0.3333, 0.5006], ["Ga", 0.8333, 0.6667, 0.5006], ["Ga", 0.8333, 0.1667, 0.5006], ["N", 0.1667, 0.6667, 0.4866], ["N", 0.3333, 1.0, 0.4866], ["N", 0.1667, 0.1667, 0.4866], ["N", 0.3333, 0.5, 0.4866], ["N", 0.5, 0.8333, 0.4866], ["N", 0.5, 0.3333, 0.4866], ["N", 0.6667, 0.6667, 0.4866], ["N", 0.8333, 1.0, 0.4866], ["N", 0.6667, 0.1667, 0.4866], ["N", 0.8333, 0.5, 0.4866], ["N", 0.0, 0.8333, 0.4866], ["N", 1.0, 0.3333, 0.4866], ["Ga", 0.1667, 0.6667, 0.4437], ["Ga", 0.3333, 1.0, 0.4437], ["Ga", 0.1667, 0.1667, 0.4437], ["Ga", 0.3333, 0.5, 0.4437], ["Ga", 0.5, 0.8333, 0.4437], ["Ga", 0.5, 0.3333, 0.4437], ["Ga", 0.6667, 0.6667, 0.4437], ["Ga", 0.8333, 1.0, 0.4437], ["Ga", 0.6667, 0.1667, 0.4437], ["Ga", 0.8333, 0.5, 0.4437], ["Ga", 0.0, 0.8333, 0.4437], ["Ga", 1.0, 0.3333, 0.4437], ["N", 0.0, 0.5, 0.4297], ["N", 0.1667, 0.8333, 0.4297], ["N", 0.0, 0.0, 0.4297], ["N", 0.1667, 0.3333, 0.4297], ["N", 0.3333, 0.6667, 0.4297], ["N", 0.3333, 0.1667, 0.4297], ["N", 0.5, 0.5, 0.4297], ["N", 0.6667, 0.8333, 0.4297], ["N", 0.5, 0.0, 0.4297], ["N", 0.6667, 0.3333, 0.4297], ["N", 0.8333, 0.6667, 0.4297], ["N", 0.8333, 0.1667, 0.4297], ["Ga", 0.0, 0.5, 0.3869], ["Ga", 0.1667, 0.8333, 0.3869], ["Ga", 0.0, 0.0, 0.3869], ["Ga", 0.1667, 0.3333, 0.3869], ["Ga", 0.3333, 0.6667, 0.3869], ["Ga", 0.3333, 0.1667, 0.3869], ["Ga", 0.5, 0.5, 0.3869], ["Ga", 0.6667, 0.8333, 0.3869], ["Ga", 0.5, 0.0, 0.3869], ["Ga", 0.6667, 0.3333, 0.3869], ["Ga", 0.8333, 0.6667, 0.3869], ["Ga", 0.8333, 0.1667, 0.3869], ["N", 0.1667, 0.6667, 0.3728], ["N", 0.3333, 1.0, 0.3728], ["N", 0.1667, 0.1667, 0.3728], ["N", 0.3333, 0.5, 0.3728], ["N", 0.5, 0.8333, 0.3728], ["N", 0.5, 0.3333, 0.3728], ["N", 0.6667, 0.6667, 0.3728], ["N", 0.8333, 1.0, 0.3728], ["N", 0.6667, 0.1667, 0.3728], ["N", 0.8333, 0.5, 0.3728], ["N", 0.0, 0.8333, 0.3728], ["N", 1.0, 0.3333, 0.3728], ["H", 0.3333, 1.0, 0.3505], ["H", 0.1667, 0.1667, 0.3505], ["H", 0.3333, 0.5, 0.3505], ["H", 0.5, 0.8333, 0.3505], ["H", 0.6667, 0.6667, 0.3505], ["H", 0.6667, 0.1667, 0.3505], ["H", 0.8333, 0.5, 0.3505], ["H", 0.0, 0.8333, 0.3505], ["H", 1.0, 0.3333, 0.3505], ["Ga", 0.0008, 0.5084, 0.0024], ["Ga", 0.1641, 0.8318, 0.9993], ["Ga", 0.9964, 0.9947, 0.9979], ["Ga", 0.159, 0.3307, 0.0005], ["Ga", 0.3295, 0.6744, 0.9993], ["Ga", 0.3301, 0.168, 0.0009], ["Ga", 0.4994, 0.5017, 0.0059], ["Ga", 0.6662, 0.8353, 0.999], ["Ga", 0.501, 0.0019, 0.9986], ["Ga", 0.676, 0.3389, 0.9983], ["Ga", 0.8296, 0.662, 0.9999], ["Ga", 0.8308, 0.1663, 0.9983], ["N", 0.1682, 0.6719, 0.0162], ["N", 0.3349, 0.0026, 0.0136], ["N", 0.1599, 0.1647, 0.0141], ["N", 0.3304, 0.5024, 0.0123], ["N", 0.5014, 0.8353, 0.0136], ["N", 0.5031, 0.335, 0.0128], ["N", 0.6648, 0.6693, 0.0144], ["N", 0.8344, 0.0008, 0.0131], ["N", 0.6657, 0.1683, 0.0131], ["N", 0.8307, 0.5015, 0.0161], ["N", 0.9966, 0.8304, 0.0135], ["N", 0.9936, 0.3348, 0.0139], ["Ga", 0.1669, 0.668, 0.0576], ["Ga", 0.3339, 0.9995, 0.0563], ["Ga", 0.1646, 0.1654, 0.0567], ["Ga", 0.3313, 0.5008, 0.0569], ["Ga", 0.5005, 0.834, 0.0562], ["Ga", 0.5013, 0.3321, 0.0569], ["Ga", 0.6684, 0.669, 0.0574], ["Ga", 0.8343, 0.0006, 0.056], ["Ga", 0.6666, 0.1667, 0.056], ["Ga", 0.8328, 0.5002, 0.0575], ["Ga", 0.0, 0.8331, 0.0562], ["Ga", 0.9978, 0.333, 0.0566], ["N", 0.0, 0.5, 0.0709], ["N", 0.1667, 0.8333, 0.0709], ["N", 0.0, 0.0, 0.0709], ["N", 0.1667, 0.3333, 0.0709], ["N", 0.3333, 0.6667, 0.0709], ["N", 0.3333, 0.1667, 0.0709], ["N", 0.5, 0.5, 0.0709], ["N", 0.6667, 0.8333, 0.0709], ["N", 0.5, 0.0, 0.0709], ["N", 0.6667, 0.3333, 0.0709], ["N", 0.8333, 0.6667, 0.0709], ["N", 0.8333, 0.1667, 0.0709], ["Ga", 0.0, 0.5, 0.1137], ["Ga", 0.1667, 0.8333, 0.1137], ["Ga", 0.0, 0.0, 0.1137], ["Ga", 0.1667, 0.3333, 0.1137], ["Ga", 0.3333, 0.6667, 0.1137], ["Ga", 0.3333, 0.1667, 0.1137], ["Ga", 0.5, 0.5, 0.1137], ["Ga", 0.6667, 0.8333, 0.1137], ["Ga", 0.5, 0.0, 0.1137], ["Ga", 0.6667, 0.3333, 0.1137], ["Ga", 0.8333, 0.6667, 0.1137], ["Ga", 0.8333, 0.1667, 0.1137], ["N", 0.1667, 0.6667, 0.1277], ["N", 0.3333, 1.0, 0.1277], ["N", 0.1667, 0.1667, 0.1277], ["N", 0.3333, 0.5, 0.1277], ["N", 0.5, 0.8333, 0.1277], ["N", 0.5, 0.3333, 0.1277], ["N", 0.6667, 0.6667, 0.1277], ["N", 0.8333, 1.0, 0.1277], ["N", 0.6667, 0.1667, 0.1277], ["N", 0.8333, 0.5, 0.1277], ["N", 0.0, 0.8333, 0.1277], ["N", 1.0, 0.3333, 0.1277], ["Ga", 0.1667, 0.6667, 0.1706], ["Ga", 0.3333, 1.0, 0.1706], ["Ga", 0.1667, 0.1667, 0.1706], ["Ga", 0.3333, 0.5, 0.1706], ["Ga", 0.5, 0.8333, 0.1706], ["Ga", 0.5, 0.3333, 0.1706], ["Ga", 0.6667, 0.6667, 0.1706], ["Ga", 0.8333, 1.0, 0.1706], ["Ga", 0.6667, 0.1667, 0.1706], ["Ga", 0.8333, 0.5, 0.1706], ["Ga", 0.0, 0.8333, 0.1706], ["Ga", 1.0, 0.3333, 0.1706], ["N", 0.0, 0.5, 0.1846], ["N", 0.1667, 0.8333, 0.1846], ["N", 0.0, 0.0, 0.1846], ["N", 0.1667, 0.3333, 0.1846], ["N", 0.3333, 0.6667, 0.1846], ["N", 0.3333, 0.1667, 0.1846], ["N", 0.5, 0.5, 0.1846], ["N", 0.6667, 0.8333, 0.1846], ["N", 0.5, 0.0, 0.1846], ["N", 0.6667, 0.3333, 0.1846], ["N", 0.8333, 0.6667, 0.1846], ["N", 0.8333, 0.1667, 0.1846], ["Ga", 0.0, 0.5, 0.2275], ["Ga", 0.1667, 0.8333, 0.2275], ["Ga", 0.0, 0.0, 0.2275], ["Ga", 0.1667, 0.3333, 0.2275], ["Ga", 0.3333, 0.6667, 0.2275], ["Ga", 0.3333, 0.1667, 0.2275], ["Ga", 0.5, 0.5, 0.2275], ["Ga", 0.6667, 0.8333, 0.2275], ["Ga", 0.5, 0.0, 0.2275], ["Ga", 0.6667, 0.3333, 0.2275], ["Ga", 0.8333, 0.6667, 0.2275], ["Ga", 0.8333, 0.1667, 0.2275], ["N", 0.1667, 0.6667, 0.2415], ["N", 0.3333, 1.0, 0.2415], ["N", 0.1667, 0.1667, 0.2415], ["N", 0.3333, 0.5, 0.2415], ["N", 0.5, 0.8333, 0.2415], ["N", 0.5, 0.3333, 0.2415], ["N", 0.6667, 0.6667, 0.2415], ["N", 0.8333, 1.0, 0.2415], ["N", 0.6667, 0.1667, 0.2415], ["N", 0.8333, 0.5, 0.2415], ["N", 0.0, 0.8333, 0.2415], ["N", 1.0, 0.3333, 0.2415], ["H", 0.3333, 1.0, 0.2638], ["H", 0.1667, 0.1667, 0.2638], ["H", 0.3333, 0.5, 0.2638], ["H", 0.5, 0.8333, 0.2638], ["H", 0.6667, 0.6667, 0.2638], ["H", 0.6667, 0.1667, 0.2638], ["H", 0.8333, 0.5, 0.2638], ["H", 0.0, 0.8333, 0.2638], ["H", 1.0, 0.3333, 0.2638], ["O", 0.2513, 0.8099, 0.7226], ["O", 0.6827, 0.5883, 0.7838], ["O", 0.5372, 0.0345, 0.6528], ["O", 0.3495, 0.6645, 0.6535], ["O", 0.3023, 0.1891, 0.9624], ["O", 0.1592, 0.5905, 0.7614], ["O", 0.6804, 0.3368, 0.6554], ["Ta", 0.3272, 0.8491, 0.9338], ["O", 0.8377, 0.1877, 0.6565], ["Ta", 0.0108, 0.3271, 0.686], ["O", 0.8735, 0.5336, 0.807], ["O", 0.7952, 0.9581, 0.9089], ["Ta", 0.672, 0.9949, 0.9326], ["O", 0.6654, 0.0219, 0.7045], ["O", 0.679, 0.8363, 0.9583], ["O", 0.8406, 0.336, 0.698], ["O", 0.4244, 0.3975, 0.8067], ["Ta", 0.6886, 0.2644, 0.8782], ["O", 0.1557, 0.2033, 0.9176], ["Ta", 0.6074, 0.8643, 0.7314], ["O", 0.0371, 0.0079, 0.6494], ["O", 0.484, 0.8954, 0.7539], ["O", 0.5736, 0.7014, 0.7563], ["Hf", 0.7459, 0.8392, 0.8647], ["O", 0.6603, 0.7018, 0.9003], ["Ta", 0.8049, 0.6561, 0.8183], ["O", 0.5132, 0.9899, 0.9579], ["O", 0.333, 0.0281, 0.9192], ["O", 0.3335, 0.2041, 0.6572], ["O", 0.6656, 0.1172, 0.9027], ["Hf", 0.6876, 0.5945, 0.7385], ["O", 0.1556, 0.9236, 0.8459], ["O", 0.8821, 0.7458, 0.7291], ["O", 0.7847, 0.4781, 0.7459], ["O", 0.263, 0.5891, 0.8681], ["O", 0.9605, 0.8243, 0.8032], ["O", 0.92, 0.6912, 0.915], ["O", 0.9785, 0.4723, 0.6542], ["O", 0.9943, 0.9589, 0.9571], ["O", 0.9254, 0.0284, 0.8556], ["Ta", 0.8746, 0.5154, 0.9365], ["Hf", 0.502, 0.6159, 0.7948], ["O", 0.9011, 0.3069, 0.7751], ["O", 0.1933, 0.8888, 0.9604], ["O", 0.8656, 0.7462, 0.8581], ["O", 0.5169, 0.2313, 0.8619], ["O", 0.7445, 0.4124, 0.9024], ["Hf", 0.0582, 0.4552, 0.8532], ["O", 0.1107, 0.4308, 0.8137], ["O", 0.445, 0.4943, 0.8683], ["O", 0.3037, 0.8795, 0.8049], ["O", 0.0231, 0.6574, 0.6988], ["O", 0.9949, 0.13, 0.6965], ["Ta", 0.1531, 0.1168, 0.6793], ["Ta", 0.1061, 0.4062, 0.7725], ["O", 0.0278, 0.6124, 0.8567], ["Ta", 0.4668, 0.3649, 0.8457], ["Ta", 0.0926, 0.1348, 0.876], ["O", 0.0058, 0.5844, 0.9666], ["Ta", 0.6623, 0.1578, 0.6799], ["O", 0.6493, 0.821, 0.6507], ["O", 0.4308, 0.7524, 0.702], ["O", 0.385, 0.7032, 0.7958], ["O", 0.2098, 0.8014, 0.6552], ["O", 0.7811, 0.9719, 0.75], ["O", 0.2652, 0.1154, 0.7908], ["Hf", 0.9764, 0.1077, 0.741], ["O", 0.5359, 0.1931, 0.7022], ["O", 0.6566, 0.4871, 0.8408], ["O", 0.1211, 0.3388, 0.9622], ["O", 0.6055, 0.2684, 0.7894], ["O", 0.5469, 0.7995, 0.8622], ["O", 0.074, 0.305, 0.8806], ["O", 0.4974, 0.4054, 0.7372], ["O", 0.9998, 0.443, 0.9198], ["O", 0.313, 0.4641, 0.7681], ["Hf", 0.3258, 0.2901, 0.7648], ["O", 0.7994, 0.126, 0.9586], ["O", 0.1129, 0.2259, 0.7724], ["O", 0.7355, 0.3718, 0.96], ["O", 0.8533, 0.6389, 0.6515], ["O", 0.7825, 0.6368, 0.9607], ["Ta", 0.3033, 0.7803, 0.7709], ["O", 0.0711, 0.968, 0.8987], ["Ta", 0.781, 0.3851, 0.7795], ["Ta", 0.1891, 0.0455, 0.9367], ["O", 0.0724, 0.9996, 0.7431], ["O", 0.6411, 0.7255, 0.706], ["O", 0.8417, 0.3135, 0.8546], ["O", 0.493, 0.5065, 0.6588], ["O", 0.6848, 0.4992, 0.6972], ["Ta", 0.135, 0.3797, 0.923], ["O", 0.1368, 0.8213, 0.7668], ["O", 0.2549, 0.216, 0.8546], ["O", 0.195, 0.76, 0.905], ["O", 0.316, 0.5227, 0.9209], ["O", 0.2797, 0.2397, 0.7125], ["Ta", 0.1644, 0.9343, 0.8049], ["O", 0.1584, 0.5148, 0.6933], ["O", 0.134, 0.3041, 0.6568], ["O", 0.6705, 0.7334, 0.8241], ["O", 0.477, 0.8245, 0.9152], ["Hf", 0.4812, 0.3305, 0.6937], ["Ta", 0.2342, 0.7085, 0.6869], ["Ta", 0.5189, 0.6827, 0.6731], ["O", 0.1513, 0.9586, 0.6942], ["Ta", 0.4318, 0.6502, 0.8864], ["O", 0.3007, 0.7142, 0.9622], ["Ta", 0.0747, 0.8372, 0.7276], ["Hf", 0.809, 0.7897, 0.9319], ["O", 0.04, 0.3186, 0.7289], ["Ta", 0.8536, 0.5181, 0.6793], ["Hf", 0.0553, 0.7765, 0.8776]]}, "definitions": "The barrier for holes is the channel's valence edge less the insulator's, and that for electrons is the insulator's conduction edge less the channel's. By our own rule, the glass's valence edge passes over one filled level for every 20 anions, which in oxides usually puts it 0.2 to 0.7 eV under the highest, and with nitrogen can put it further. Its conduction edge passes over up to as many empty levels that are spread over fewer than ten atoms.", "run_times": ["r²SCAN and HSE06 on the channel's crystal (4 atoms): 11 s on 16 vCPUs (Intel Xeon).", "melt, quench and vibrations of the glass with PET-MAD, 6 runs (97 atoms): 1,628 to 2,008 s each on 4 vCPUs (AMD EPYC).", "r²SCAN relaxation of the glass in the DFT code, 6 runs (97 atoms): 129 to 604 s each on 16 vCPUs (AMD EPYC, Intel Xeon).", "levels of the glass in the DFT code, once with HSE06 and twice with dielectric-dependent PBE0, 6 runs (97 atoms): 219 to 440 s each on 16 vCPUs (AMD EPYC, Intel Xeon).", "melt and quench of the insulator on the channel with PET-MAD, 10 runs (281 atoms): 1,398 to 4,377 s each on 16 vCPUs (AMD EPYC).", "r²SCAN relaxation of the stack in the DFT code, 10 runs (371 atoms): 423 to 1,033 s each on 16 vCPUs (AMD EPYC, Intel Xeon)."]}